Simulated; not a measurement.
{"formula": "UNi2B2C", "space_group": "I4/mmm", "property": "surface energy and work function", "of": {"face": "(1 0 1)", "termination": "half a plane of U, with Ni at 0.84 Å beneath it as cut"}, "method": {"name": "r²SCAN on a slab", "program": "dft", "known_error": "In our r²SCAN tests on four faces of Fe and Ni, work functions were 0.25 to 1.0 eV too low, and Fe's mean surface energy matched measurement; other magnets' are untested."}, "notes": ["The slab was started in the crystal's magnetic order, and no other was tried at the face.", "Its f electrons can settle in other orbitals than the crystal's, which isn't checked directly. In our tests that moved a metal's surface energy by about 0.1 J/m², and made an oxide's far too high.", "The surface stress is rough: in our test on one face of a metal, it went from 0.8 to 1.9 N/m with the mesh and the thickness.", "The moments are sizes, for each element's outermost atoms, however deep those lie. Each is within a sphere whose radius is about 0.4 of its atom's shortest bond, so a change in that bond at the face changes the value by that alone.", "The cut leaves half of one plane on each side, and a face that ends in a whole plane can have very different values.", "The slab is bare and stoichiometric. A learned potential (PET-OMat) chose its cut and starting positions, from which r²SCAN relaxed it. A reconstruction may have been missed, and no other thickness was tried.", "The values leave out spin–orbit coupling.", "The remaining notes are on the crystal's structure and ground state.", "A partly filled 5f shell has several states in r²SCAN, and a calculation can end in one that is up to 0.1 eV per atom above the lowest, with another gap and another ranking of the magnetic orders. In our tests, r²SCAN's volumes for metals with moments on uranium ran from 4% too small to 7% too large.", "DFT can miss strong correlation in the 5f bands of uranium, so the real states at the Fermi level may be quite different.", "r²SCAN can give a metal moments that are too large, or that the real one lacks, and can choose the wrong order."], "caution": "Some of these results are doubtful; see the notes after them.", "values": {"surface_energy_J_per_m2": 2.28, "work_function_eV": 2.56, "tensile_surface_stress_averaged_over_directions_N_per_m": 1.0, "outer_atoms_move_out_from_slab_middle_A": {"U": -0.16}, "moment_within_spheres_of_topmost_atoms_μB": {"U": 2.11}, "their_moment_within_spheres_in_the_crystal_μB": {"U": 1.63}}, "structure": {"cell": {"a": 3.521, "c": 10.411}, "sites": [["U", "2a", 0, 0, 0], ["Ni", "4d", 0, 0.5, 0.25], ["B", "4e", 0, 0, 0.3549], ["C", "2b", 0, 0, 0.5]], "relaxed_in": "r²SCAN", "starting_structure": "a calculated one from the Materials Project", "slab": {"atoms": 48, "thickness_A": 13.5, "surface_cell": {"a": 5.77, "b": 6.98, "gamma": 72.4}}}, "ground_state": {"method": "r²SCAN", "program": "dft", "energy_above_hull_meV_per_atom": 0, "magnetic_order": "antiferromagnetic"}, "notes_on_the_results": {"notes": ["Those differ slightly, which adds to the error of any difference between the runs, and can by itself fail a check.", "The cut breaks 20.8 U–Ni (3.13 to 3.16 Å), 10.4 Ni–B (2.08 Å), 10.4 Ni–Ni (2.49 Å), 10.4 U–C (2.49 Å) and 10.4 U–U (3.49 to 3.55 Å) bonds per nm², besides 20.8 U–B (2.91 to 2.92 Å) contacts, for the two new faces together.", "Another cut of this face gives 2.46 J/m², as the mean of its two sides.", "The remaining notes are on the crystal's structure and ground state.", "The ground state's moments on uranium are the spins alone, without the orbital moments that spin–orbit coupling brings. The real moments on uranium, and their order, may be quite different, and in many such metals they vanish.", "In its magnetic order, a distortion strains the crystal by up to 0.9%, which is averaged out in the structure that is given."]}, "run_times": {"this_property": ["The learned potential PET-OMat, first guess at the structure, which DFT may not use (12 atoms): 8 s on 4 vCPUs (AMD EPYC).", "The learned potential PET-OMat, screening and relaxations of candidate slabs, 3 runs (at most 96 atoms): from 95 s (1 face) to 7.3 min (12 faces) on 16 vCPUs (AMD EPYC), summing to 10 min.", "r²SCAN relaxation in a fixed cell, 3 runs (spin-polarised, cell with vacuum): from 62 s (24 atoms, 66 k-points, 4 steps) to 6.0 min (48 atoms, 42 k-points, 6 steps) on 16 vCPUs (AMD EPYC), summing to 12 min.", "r²SCAN single point, 7 runs (spin-polarised): from 55 s (12 atoms, 1,664 k-points) to 9.0 min (60 atoms, 64 k-points, cell with vacuum) on 16 vCPUs (AMD EPYC), summing to 23 min.", "r²SCAN relaxation in a fixed cell (24 atoms, 121 k-points, spin-polarised, cell with vacuum, 7 steps): 20 min on 16 vCPUs (AMD EPYC).", "r²SCAN single point, with its SCF unconverged (24 atoms, 256 k-points, spin-polarised, cell with vacuum): 24 min on 16 vCPUs (AMD EPYC).", "r²SCAN single point (24 atoms, 256 k-points, spin-polarised, cell with vacuum): 32 min on 32 vCPUs (AMD EPYC).", "Together these used 41 vCPU-hours.", "These runs were for 4 cuts of its faces together."]}}